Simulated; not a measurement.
{"formula": "Ca2Ag3USe6", "space_group": "C2/m", "property": "altermagnetism and spin splitting", "method": {"name": "r²SCAN+rVV10", "program": "dft", "known_error": "Its classing of a given order agreed with a second analysis for all 137 antiferromagnets in our tests, so it is as sure as the calculated order and structure."}, "notes": ["These values belong to the calculated collinear order, which may well not be the real one, and another order would have others.", "In the calculated order, spins are opposed in all of the U–U pairs at 6.65 Å and in none at 7.23 Å. The real crystal's pattern can be another.", "The values leave out spin–orbit coupling.", "The remaining notes are on the crystal's structure and ground state.", "A partly filled 5f shell has several states in r²SCAN, and a calculation can end in one that is up to 0.1 eV per atom above the lowest, with another gap and another ranking of the magnetic orders.", "The moments on uranium are the spins alone, without the orbital moment, which opposes the spin and is usually as large or larger. The real moments on uranium, and their order, may be quite different, or they may vanish.", "r²SCAN puts the filled 5f levels of uranium too high and the empty ones too low, so the real gap may be much wider than r²SCAN's.", "r²SCAN+rVV10 can choose the wrong magnetic order, or give one to a crystal that really has none."], "caution": "The crystal's structure or ground state is in some doubt; see the notes after the results.", "values": {"is_altermagnet": false, "largest_spin_moment_within_a_sphere_μB": 1.42}, "structure": {"cell": {"a": 7.226, "b": 12.619, "c": 6.65, "beta": 110.23}, "sites": [["Ag", "2a", 0, 0, 0], ["Ag", "4g", 0, 0.3427, 0], ["Ca", "4h", 0, 0.1692, 0.5], ["U", "2d", 0, 0.5, 0.5], ["Se", "4i", 0.2543, 0, 0.738], ["Se", "8j", 0.2397, 0.3409, 0.7546]], "relaxed_in": "r²SCAN+rVV10", "starting_structure": "a calculated one from the Alexandria database"}, "ground_state": {"method": "r²SCAN+rVV10", "program": "dft", "energy_above_hull_meV_per_atom": 31, "magnetic_order": "antiferromagnetic"}, "notes_on_the_results": {"notes": ["It isn't an altermagnet, since a translation takes one spin's atoms to the other's, which makes the two spins' bands the same at every k-point. None of the orders that were searched is one.", "The remaining notes are on the crystal's structure and ground state.", "The crystal's relaxation moved far from the starting structure."]}}